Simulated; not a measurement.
{"formula": "Ca2MnH6", "space_group": "Fm-3m", "property": "lattice thermal conductivity", "of": {"temperature_K": 300}, "method": {"name": "the phonons' Boltzmann equation with three-phonon, four-phonon and isotope scattering but none by spins, and wave-like tunnelling between branches, on forces from r²SCAN", "program": "The DFT code, phono3py 4.13 and FourPhonon 1.3, with our own scripts for the force constants", "known_error": "Our test against measurement left out runs that failed such a check."}, "notes": ["The crystal is taken as perfectly ordered, and any mixing of its elements on one kind of site, as in a solid solution, would usually lower the conductivity, and greatly if their masses differ widely.", "Wavevectors q are in the reciprocal axes of the conventional cell.", "The remaining notes are on the crystal's structure and ground state.", "r²SCAN can choose the wrong magnetic order, or give one to a crystal that really has none."], "caution": "Some of these results are doubtful; see the notes after them.", "values": {"conductivity_W_per_m_K": null}, "structure": {"cell": {"a": 7.077}, "sites": [["Ca", "8c", 0.25, 0.25, 0.25], ["Mn", "4a", 0, 0, 0], ["H", "24e", 0.2331, 0, 0]], "relaxed_in": "r²SCAN", "starting_structure": "a calculated one, made by putting other elements into a structure from the Materials Project or the Crystallography Open Database and relaxing it with the learned potential PET-OMat"}, "ground_state": {"method": "r²SCAN", "program": "dft", "energy_above_hull_meV_per_atom": 0, "magnetic_order": "antiferromagnetic"}, "notes_on_the_results": {"notes": ["The conductivity isn't settled, since the fitted force constants miss the cubic forces by 49.8%, where the limit is 25%. That is a failure of the fit, which in a magnet or a metal can come of the electrons changing their state as the atoms move.", "The calculation gives its phonons a mean width of 11.2% of their frequencies, which is too wide for the method, whose limit is 8%. That width may be the method's error, since the crystal has stiff bonds, with phonons up to 1660 cm⁻¹, and where such bonds swing, as in a molecular ion, this method can overstate four-phonon scattering. Without four-phonon scattering, whose calculated rates are unsure once they are so high, the mean width would be 3.3%. The solution itself came to 8.64 W/(m K), as a mean over directions. That and the figures below may be far off, and count as no values. In our tests, crystals that were too anharmonic mostly came out at 0.4 to 0.9 times their measured conductivities, but CuI at 4 times. The force constants were fitted to the forces in 28 randomly displaced supercells, with Born charges found by perturbation theory with PBEsol+U, on the crystal as relaxed in that, with a U of 3.9 eV on Mn.", "The forces are those of the antiferromagnetic state that was calculated, at 0 K. Its spins then have less symmetry than the crystal, so the fit averages the force constants over their domains, and misses the harmonic forces by 11.9%. Heat that the spins carry is left out, and so is their scattering of phonons. That scattering would lower the lattice's part, above all where the spins are disordered. In our test at 300 K, MnF₂, MnO and MnTe, and NiO and Fe₂O₃ with a U, came out at 0.7 to 1.4 times their measured conductivities, but Cr₂O₃ at 3.4 times.", "The heat capacity is 2.16 MJ/(m³ K). In displacements as large as classical thermal motion's, the cubic forces are 25% of the harmonic ones. The strongest bonds set that figure, which says little of a loosely held atom. Over all the modes, most of which carry little heat, the phonons' widths are on average 11.2% of their frequencies, and would be 3.3% without four-phonon scattering. Four-phonon collisions make 14% of the scattering of those that carry the heat.", "Half of the heat is carried by phonons below 118 cm⁻¹, and nine tenths below 200, in a spectrum that reaches 1660 and whose widest gap runs from 852 to 1531. Half is carried by free paths of over 15 nm, in modes that hold 4.2% of the heat capacity. Half is carried by phonons that are faster than 3.5 km/s, and half by those that live longer than 4.4 ps. These medians follow whichever modes still carry the heat, so more scattering can raise them.", "By frequency, 13% of the heat is carried below 50 cm⁻¹, and from there, in steps of 25 cm⁻¹, the shares are 13, 13, 16, 13, 13, 8 and 6%, with 5% above 225. By branch, counted from the lowest at each wavevector, the first 6 carry 21, 23, 35, 8, 4 and 4%, and the other 21 together 7%.", "These are the 8 modes with the largest shares of the heat on this mesh of 1,331 wavevectors, each with its number of equivalent wavevectors, its frequency, speed and lifetime, and their joint share: branch 3 at q = (1/11, 1/11, 1/11), ×8, 44 cm⁻¹, 5.9 km/s, 15 ps, 3.3%; branch 3 at q = (3/11, 1/11, 1/11), ×24, 86 cm⁻¹, 6.0 km/s, 6.3 ps, 3.0%; branch 3 at q = (2/11, 0, 0), ×6, 53 cm⁻¹, 6.2 km/s, 15 ps, 2.4%; branch 3 at q = (2/11, 2/11, 0), ×12, 73 cm⁻¹, 6.0 km/s, 9.3 ps, 2.4%; branch 3 at q = (5/11, 3/11, 1/11), ×48, 147 cm⁻¹, 5.0 km/s, 4.0 ps, 2.3%; branch 1 at q = (1/11, 1/11, 1/11), ×8, 26 cm⁻¹, 3.6 km/s, 25 ps, 2.0%; branch 2 at q = (1/11, 1/11, 1/11), ×8, 26 cm⁻¹, 3.6 km/s, 25 ps, 2.0%; branch 3 at q = (3/11, 3/11, 1/11), ×24, 110 cm⁻¹, 5.6 km/s, 4.7 ps, 1.8%. The modes nearest Γ also stand for the longer waves that the mesh misses, so their shares, and those of the lowest frequencies, depend on the mesh.", "It would be 19% higher without four-phonon scattering, 2% higher with one isotope of each element, and 1% lower by relaxation times, which treat every collision as resisting the flow. Tunnelling between modes gives 5% of it, or 0.47 W/(m K), which is left out of the shares of the heat above. Our own correction for the longest sound waves, which phono3py's mesh samples poorly, gives 6% of the conductivity. In grains of 100 nm, whose walls scatter every phonon, it is 7.08 W/(m K), or 82% as much. That includes 0.47 W/(m K) of tunnelling, which was calculated again with the walls' scattering added to the modes' widths. Of the heat in those grains, tunnelling aside, half is carried below 125 cm⁻¹ and nine tenths below 206, and the lowest three branches carry 75%. Tunnelling isn't calculated again for the mean values without four-phonon scattering and with one isotope of each element, but is held at 0.47 W/(m K).", "By the fitted force constants, the lowest optical mode at Γ is 204 cm⁻¹, with 100% of its kinetic energy on Ca; and the lowest mode of the waves that double the cell, at L, is 130 cm⁻¹, moving the atoms mostly across the wavevector, with 50% of its kinetic energy on Mn and 46% on Ca. A mode can be low because its atoms are heavy, so these shares needn't show which atom is held most loosely.", "At 300 K its phonons are strongly damped. Heat then also shifts their frequencies, which is left out, and can change the value by a third or more. The widths and the four-phonon share may be too high, and the conductivity too low, since the crystal has stiff bonds, with phonons up to 1660 cm⁻¹, and where such bonds swing, as in a molecular ion, this method can overstate four-phonon scattering. Hydrogen's zero-point motion is large, and its effect on the force constants is left out. In our test, r²SCAN gave LiH 1.5 times its measured conductivity, and NaH 3 times a pressed pellet's.", "Its harmonic spectrum, by frozen waves, isn't settled, since shifts of the atoms by about 0.003 Å changed the energy or the moments by more than harmonic forces allow. So its stability isn't known, and the same may have spoilt the numbers here.", "The remaining notes are on the crystal's structure and ground state.", "In its magnetic order, a distortion strains the crystal by up to 2.1% and shifts atoms by up to 0.04 Å, which is averaged out in the structure that is given.", "Without a U, the gap in r²SCAN of a compound with moments on an open d shell can be several times too narrow."]}, "run_times": {"this_property": ["Drawing of randomly displaced supercells: 1 s on 4 vCPUs (Intel Xeon).", "r²SCAN single point, 32 runs (spin-polarised): from 23 s (54 atoms, 12 k-points) to 2.1 min (90 atoms, 18 k-points) on 16 vCPUs, summing to 32 min.", "PBEsol+U single point, 5 runs (18 atoms, spin-polarised): from 4 s (36 k-points, light settings) to 7 s (216 k-points) on 4 vCPUs (AMD EPYC), summing to 29 s.", "PBEsol+U search for the lowest filling of the orbitals, 2 runs (18 atoms, 18 k-points, spin-polarised, light settings): 3 to 4 s each on 4 vCPUs (AMD EPYC).", "PBEsol+U relaxation (18 atoms, 64 k-points, spin-polarised, 6 steps): 22 s on 4 vCPUs (Intel Xeon).", "PBEsol+U single point with band energies (18 atoms, 216 k-points, bands at 58 k-points, spin-polarised): 7 s on 16 vCPUs (AMD EPYC).", "PBEsol+U single point with band energies (18 atoms, 216 k-points, bands at 12 k-points, spin-polarised): 10 s on 4 vCPUs (AMD EPYC).", "PBEsol+U DFPT permittivity and Born charges with their ground state (18 atoms, 96 k-points, further k-points of its own for the field's response, spin-polarised): 25 s on 16 vCPUs (Intel Xeon).", "phono3py and FourPhonon, phonon Boltzmann transport with three-phonon scattering and randomly sampled four-phonon processes, after a fit of force constants to given forces (9 atoms, 1,331 three-phonon q-points): 64 s on 16 vCPUs (AMD EPYC).", "Together these used 9.0 vCPU-hours."]}}